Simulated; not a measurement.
{"formula": "SrCu3Ru4O12", "space_group": "Im-3", "property": "magnetic ground state among collinear orders", "method": {"name": "r²SCAN", "program": "dft", "known_error": "On oxides and halides that come out as metals without a U in our tests, it told rightly whether a magnet has a net moment or is an antiferromagnet in 25 of 44, and gave moments to 32 of 38 that have no magnetic order."}, "notes": ["The moments are spins alone, and a site's is that within a sphere whose radius is about 0.4 of its atom's shortest bond. That holds only a third to three quarters of a 4d or 5d ion's spin.", "Without a U, r²SCAN can turn an insulating oxide or halide with moments into a metal.", "r²SCAN can give a metal moments that are too large, or that the real one lacks, and can choose the wrong order."], "caution": "Some of these results are doubtful; see the notes after them.", "structure": {"cell": {"a": 7.443}, "sites": [["Sr", "2a", 0, 0, 0], ["Cu", "6b", 0, 0.5, 0.5], ["Ru", "8c", 0.25, 0.25, 0.25], ["O", "24g", 0, 0.1751, 0.3112]], "relaxed_in": "r²SCAN", "starting_structure": "a calculated one from the Materials Project"}, "values": {"magnetic_order": "ferrimagnetic", "kind_of_order_is_decided_in_this_method": true, "net_moment_μB_per_formula_unit": 5.0, "magnetisation_T": 0.28, "site_moments_μB": {"Cu": -0.41, "Ru": 0.94, "O": 0.1}, "spin_polarisation_at_fermi_level_percent": -100, "whole_band_gap_of_the_insulating_spin_eV": 0.59, "list_of_orders": [{"order": "the ground state's order (spins opposed in all of the Cu–Ru pairs at 3.22 Å, none of the Cu–Cu pairs at 3.72 Å and none of the Ru–Ru pairs at 3.72 Å)", "energy_meV_per_magnetic_atom": 0}, {"order": "spins opposed in 3/4 of the Cu–Ru pairs at 3.22 Å, 1/3 of the Cu–Cu pairs at 3.72 Å and 1/3 of the Ru–Ru pairs at 3.72 Å", "energy_meV_per_magnetic_atom": 35}, {"order": "spins opposed in 3/4 of the Cu–Ru pairs at 3.22 Å, none of the Cu–Cu pairs at 3.72 Å and half of the Ru–Ru pairs at 3.72 Å", "energy_meV_per_magnetic_atom": 55}]}, "ground_state": {"method": "r²SCAN", "program": "dft", "energy_above_hull_meV_per_atom": 0}, "notes_on_the_results": {"notes": ["By their coarse meshes of k-points, the list's energies can be several meV off.", "The polarisation is averaged over about 0.1 eV, and is negative since it favours the minority spin.", "This is the lowest state found from 15 collinear starts. The list's distances and energies, per Ru, are from rougher runs with fewer k-points, on the structure relaxed from parallel spins. Some spins of a parallel start turned over by themselves, so there is no relaxed parallel state to compare with. The list leaves out further states, from +69 up.", "It is a half-metal, with its gap in the majority spin.", "The ground state leaves out spin–orbit coupling, which is strong on Ru, and can change or remove the moments, and with them the order and any gap."]}}